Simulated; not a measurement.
{"formula": "Ba3SrO4", "space_group": "Cmmm", "property": "dielectric response", "method": {"name": "r²SCAN perturbation theory, at 0 K", "program": "dft", "known_error": "In our tests against measurements, in r²SCAN, electronic permittivities of main-group and closed-shell compounds were typically 4% too high (65 crystals), and static ones over 40 were from 6 to 130% too high, the largest worst (8, mostly measured at room temperature)."}, "notes": ["The indices and the reflectance, at normal incidence, hold well below the gap and above the vibrations, and the polarisability is by Clausius and Mossotti's relation. A single permittivity is a mean over directions, and the single index and the reflectance follow from the mean electronic permittivity. The principal indices are listed lowest first, and the birefringence is their spread.", "Tensors have x along a and y in the plane of a and b, and a Born tensor is that of the atom at its site's listed position, with a row for each direction of the field. An element's sites are numbered in the structure's order.", "The listed frequencies are harmonic, at Γ and transverse, with each degenerate set given once. Stability away from Γ wasn't calculated.", "The remaining notes are on the crystal's structure and ground state.", "The gap in r²SCAN is typically 20 to 30% too narrow, by our tests."], "values": {"static_permittivity": 54.5, "electronic_permittivity": 3.81, "ionic_permittivity": 50.7, "refractive_index": 1.95, "principal_refractive_indices": [1.952, 1.952, 1.953], "birefringence": 0.001, "reflectance_below_the_gap": 0.104, "electronic_polarisability_Å3_per_formula_unit": 18.7, "static_permittivity_tensor": [[49.1, 0, 0], [0, 64.3, 0], [0, 0, 50.0]], "electronic_permittivity_tensor": [[3.81, 0, 0], [0, 3.81, 0], [0, 0, 3.81]], "born_charges_e": [{"site": "Ba1", "mean": 2.7, "tensor": [[2.68, 0, 0], [0, 2.71, 0], [0, 0, 2.7]]}, {"site": "Ba2", "mean": 2.71, "tensor": [[2.72, 0, 0], [-0.01, 2.69, 0], [0, 0, 2.72]]}, {"site": "Sr", "mean": 2.45, "tensor": [[2.46, 0, 0], [0, 2.48, 0], [0, 0, 2.42]]}, {"site": "O1", "mean": -2.61, "tensor": [[-2.53, 0, 0], [0, -2.78, 0], [0, 0, -2.52]]}, {"site": "O2", "mean": -2.67, "tensor": [[-2.77, 0, 0], [0, -2.5, 0], [0, 0, -2.76]]}], "infrared_active_frequencies_cm-1": [64, 64, 65, 88, 91, 92, 102, 108, 148, 165, 167, 178, 191, 245], "permittivity_that_each_adds": [0.95, 0.03, 4.13, 2.95, 14.1, 4.06, 9.07, 8.89, 0.93, 1.49, 0.44, 2.24, 0.83, 0.56], "other_optical_frequencies_cm-1": [69, 193, 195, 254, 258, 375, 417], "highest_polar_longitudinal_frequency_cm-1": 423}, "structure": {"cell": {"a": 7.719, "b": 10.903, "c": 3.853}, "sites": [["Ba", "2a", 0, 0, 0], ["Ba", "4f", 0.25, 0.25, 0.5], ["Sr", "2b", 0.5, 0, 0], ["O", "4h", 0.2595, 0, 0.5], ["O", "4i", 0, 0.2559, 0]], "relaxed_in": "r²SCAN", "starting_structure": "a calculated one from the Alexandria database"}, "ground_state": {"method": "r²SCAN", "program": "dft", "energy_above_hull_meV_per_atom": 24, "magnetic_order": "none"}, "notes_on_the_results": {"notes": ["Of the 50.7 that the ions add to the mean permittivity, 14.1 comes from the vibration at 91 cm⁻¹ (kinetic energy 70% O and 27% Sr), 9.07 from that at 102 cm⁻¹ (59% O, 28% Sr and 13% Ba) and 8.89 from that at 108 cm⁻¹ (62% O, 21% Sr and 16% Ba). The lowest vibration that adds 0.1 or more is at 64 cm⁻¹ (93% Ba), and adds 0.95. The polar vibrations' mean frequency, weighted by what each adds and taken over inverse squares, is 95 cm⁻¹.", "The lowest optical vibration's kinetic energy is 93% Ba, and the highest one's 100% O.", "The structure's symmetry forbids piezoelectricity."]}, "run_times": {"this_property": ["r²SCAN DFPT Γ-point phonons, permittivity and Born charges with their ground state (8 atoms, 96 k-points, further k-points of its own for the field's response): 20 s on 16 vCPUs (AMD EPYC)."]}}